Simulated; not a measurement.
{"formula": "Ag3FeV2O8", "space_group": "C2/c", "property": "a calculation that gave no result", "of": {"calculation": "magnetocrystalline anisotropy", "settings": {"functional": "r2SCAN", "self-consistent": false}}, "method": {"name": "magnetocrystalline anisotropy, for the crystal as relaxed in r²SCAN+U (U = 2.5 eV on Fe and 1 eV on V)", "program": "dft"}, "notes": ["The remaining notes are on the crystal's structure and ground state.", "In our tests on oxides, the gap in r²SCAN with a U missed measured ones by 0.5 eV on average, and was about as often too wide as too narrow.", "r²SCAN+U can choose the wrong magnetic order, or give one to a crystal that really has none."], "structure": {"cell": {"a": 9.834, "b": 5.068, "c": 14.479, "beta": 95.15}, "sites": [["Ag", "4e", 0, 0.0375, 0.25], ["Ag", "8f", 0.1575, 0.444, 0.6484], ["Fe", "4a", 0, 0, 0], ["V", "8f", 0.1674, 0.4645, 0.8972], ["O", "8f", 0.0562, 0.1914, 0.8851], ["O", "8f", 0.1094, 0.3227, 0.4751], ["O", "8f", 0.1658, 0.1398, 0.0734], ["O", "8f", 0.1647, 0.3708, 0.2952]], "relaxed_in": "r²SCAN+U (U = 2.5 eV on Fe and 1 eV on V)", "starting_structure": "a measured one from the Crystallography Open Database"}, "ground_state": {"method": "r²SCAN+U", "program": "dft", "energy_above_hull_meV_per_atom": 0, "magnetic_order": "antiferromagnetic"}, "notes_on_the_results": {"notes": ["The anisotropy is not settled, since the spins' response to spin–orbit coupling comes out unstable. An unstable response may be the method's fault, or the calculated collinear order may be no minimum."]}, "run_times": {"this_calculation": ["r²SCAN single point with force-theorem magnetic anisotropy, stopped by an error, 3 runs (56 atoms, 16 k-points, spin-polarised): 3.3 to 7.6 min each on 16 vCPUs (AMD EPYC), summing to 15 min."]}}